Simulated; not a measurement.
{"formula": "Ti10Ge3As3", "space_group": "P-62m", "property": "orbital make-up of the electronic states", "method": {"name": "r²SCAN, with Löwdin's projections of the states", "program": "our DFT code", "known_error": "In our tests on 61 crystals, our DFT code and VASP agreed within 0.05 eV on a centre and 1 point on a share nine times in ten, but another choice of orbitals often changes a share by 10 to 60% of itself, and typically moves a centre by 0.1 eV, or by 0.3 for an early metal's d and 0.7 for a metal's p."}, "notes": ["Our DFT code projects the states on free atoms' orbitals, made orthogonal by Löwdin's method, and our own script averages over energy, so counts and shares are approximate.", "A shell's centre is the mean energy of the middle 80% of its filled states, over all its element's atoms, and its marks are the means around their 10% and 90% points. Its count includes its share of the bonds, so a formally empty shell has one too.", "Energies are from the Fermi level, and states are counted down to −17 eV. A shell may have gaps between its marks, so its centre is a mean and needn't be a level. Weight in a distant band can pull a mark far out, and the centre too.", "Densities of states are of both spins, and are converged to about 5%, except beside narrow peaks and in dips. Those at the Fermi level are averaged over about 0.1 eV, so beside a steep edge they take in its tail.", "The rest of the states lies in shells that aren't named, such as most elements' outer s, or in no orbital, as between the atoms. Most metals' empty p shells aren't projected on, so their neighbours' counts and shares take in part of that weight."], "structure": {"cell": {"a": 7.533, "c": 5.175}, "sites": [["Ti", "3f", 0.2555, 0, 0], ["Ti", "3g", 0.7465, 0, 0.5], ["Ti", "4h", "1/3", "2/3", 0.2495], ["Ge", "3f", 0.6148, 0, 0], ["As", "3g", 0.3866, 0, 0.5]], "relaxed_in": "r²SCAN", "starting_structure": "a calculated one from the Alexandria database"}, "values": {"filled_shells": {"Ti 3d": {"electrons_per_atom": 3.0, "centre_eV": -1.86, "lower_mark_eV": -5.4, "upper_mark_eV": -0.4}, "Ge 4s": {"electrons_per_atom": 1.4, "centre_eV": -9.45, "lower_mark_eV": -10.2, "upper_mark_eV": -6.6}, "Ge 4p": {"electrons_per_atom": 3.2, "centre_eV": -3.32, "lower_mark_eV": -5.7, "upper_mark_eV": -2.0}, "As 4s": {"electrons_per_atom": 1.5, "centre_eV": -12.37, "lower_mark_eV": -13.0, "upper_mark_eV": -9.3}, "As 4p": {"electrons_per_atom": 3.8, "centre_eV": -4.47, "lower_mark_eV": -6.1, "upper_mark_eV": -2.5}}, "states_at_the_fermi_level_per_eV_per_atom": 0.68, "mean_states_per_eV_per_atom_in_ranges_from_the_fermi_level": {"−1.5 to 0 eV": 0.74, "−0.3 to 0 eV": 0.58, "0 to 0.3 eV": 1.12, "0 to 1.5 eV": 0.92}, "shares_at_the_fermi_level_percent": {"Ti 3d": 91, "Ge 4p": 2, "As 4p": 1, "the rest": 6}, "states_at_the_fermi_level_per_eV_per_atom_of_its_element": {"Ti 3d": 0.98, "Ge 4s": 0.007, "Ge 4p": 0.059, "As 4s": 0.009, "As 4p": 0.051}}, "ground_state": {"method": "r²SCAN", "program": "our DFT code", "energy_above_hull_meV_per_atom": 14, "magnetic_order": "none"}, "notes_on_the_results": {"notes": ["Within 1.5 eV of the Fermi level the density of states, per eV and atom and averaged over about 0.1 eV, is highest (1.56) at the upper end of that range. Within 1.5 eV of the Fermi level it is lowest (0.52) at −0.50 eV."]}, "run_times": {"this_property": ["Our DFT code, r²SCAN single point with density of states (16 atoms, 252 k-points, 1,300-point k-mesh for the density of states): 46 s on 16 vCPUs (AMD EPYC)."]}}